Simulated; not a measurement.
{"formula": "Ba3Al2N4", "space_group": "C2/c", "property": "spin–orbit splittings at the band edges", "method": {"name": "r²SCAN with spin–orbit coupling", "program": "dft", "known_error": "In our tests on 11 semiconductors with no atom heavier than tellurium, r²SCAN's split-off energies were typically 5% under the measured ones (in Carrier and Wei, arXiv:cond-mat/0403409), while its gaps are usually too narrow, and its spin splittings have had only one test against measurement (Sakano et al., arXiv:1205.3005)."}, "notes": ["The bands, and so the gap, were made self-consistent with spin–orbit coupling, with no atom moved.", "The crystal has an inversion, which with time reversal keeps every level twofold, so no band's spins are split.", "Coordinates of k are in the reciprocal axes of the conventional cell.", "The remaining notes are on the crystal's structure and ground state.", "The gap in r²SCAN is typically 20 to 30% too narrow, by our tests."], "values": {"r²SCAN_gap_without_the_coupling_eV": 1.64, "r²SCAN_gap_with_the_coupling_eV": 1.63, "valence_top_at": "near k = (0.32, 0, 0.44)", "conduction_bottom_at": "Γ", "valence_spin_splitting_meV": 0, "valence_spin_splitting_coefficient_α_eV_Å": 0, "conduction_spin_splitting_meV": 0, "conduction_spin_splitting_coefficient_α_eV_Å": 0}, "structure": {"cell": {"a": 11.889, "b": 8.981, "c": 5.905, "beta": 93.47}, "sites": [["Ba", "4e", 0, 0.1008, 0.25], ["Ba", "8f", 0.1243, 0.3623, 0.5727], ["Al", "8f", 0.2138, 0.1181, 0.9361], ["N", "8f", 0.1353, 0.2978, 0.0195], ["N", "8f", 0.187, 0.0514, 0.6289]], "relaxed_in": "r²SCAN", "starting_structure": "a calculated one from the Alexandria database"}, "ground_state": {"method": "r²SCAN", "program": "dft", "energy_above_hull_meV_per_atom": 91, "magnetic_order": "none"}, "notes_on_the_results": {"notes": ["Without the coupling, neither edge is a threefold level that lies clear of the other bands, so no split-off energy is given.", "The remaining notes are on the crystal's structure and ground state.", "The crystal lies 91 meV per atom above another structure of this formula, one from the Materials Project in space group Pnna."]}, "run_times": {"this_property": ["r²SCAN+SOC single point with band energies (18 atoms, 30 k-points, with a search for the band edges over many further k-points): 20 s on 16 vCPUs (Intel Xeon)."]}}